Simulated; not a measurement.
{"formula": "In2O3", "space_group": "Ia-3", "property": "the elastic constants, and the bulk, shear and Young's moduli", "method": {"name": "small strains, starting from the crystal as relaxed in RPBE", "program": "our DFT code", "run_in": "RPBE", "as_run": ["Our DFT code strained the relaxed crystal, in RPBE."], "in_general": "The cell is strained slightly along each independent direction, its atoms are relaxed, and the elastic constants are read from the stresses, in the ground state's own method and magnetic order. The moduli are Hill's means for a dense polycrystal at 0 K. They say how a perfect crystal gives at first, and nothing of when it yields or breaks. Our DFT code, VASP or ABINIT gives the forces and stresses, and our own scripts fit the constants to them. Outside our DFT code they also relax the atoms, and they correct VASP's stress for its cutoff."}, "notes": ["Our DFT code strained the relaxed crystal, in RPBE."], "structure": {"cell": {"a": 10.381}, "sites": [["In", "8a", 0, 0, 0], ["In", "24d", 0.2843, 0, 0.25], ["O", "48e", 0.0952, 0.1393, 0.6329]], "relaxed_in": "RPBE", "starting_structure": "a measured one from the Crystallography Open Database"}, "values": {"bulk_modulus_in_GPa": 131, "shear_modulus_in_GPa": 54, "Young's_modulus_in_GPa": 143}, "notes_on_the_results": {"notes": ["Elastic constants in GPa (atoms relaxed under strains of about 1%): C₁₁ = 208, C₁₂ = 92.2, C₄₄ = 52.3.", "A polycrystal, by Hill's mean: bulk modulus 131 GPa, shear modulus 54.4 GPa, Young's modulus 143 GPa, Poisson's ratio 0.32."]}, "run_times": {"this_calculation": ["Our DFT code, RPBE relaxation in a fixed cell for the elastic constants, 3 runs (40 atoms, 5×5×5 k-mesh): from 6 s (1 step) to 80 s (4 steps) on 16 vCPUs (AMD EPYC), summing to 2.6 min."]}}